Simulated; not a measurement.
{"formula": "NaCl", "space_group": "Fm-3m", "property": "the optical frequencies, with the atoms that move in each", "method": {"name": "lattice dynamics at Γ, starting from the crystal as relaxed in MS2", "program": "VASP 6.6.1", "run_in": "MS2", "as_run": ["VASP calculated the vibrations at Γ from displacements in MS2, for the relaxed crystal."], "in_general": "The harmonic frequencies at the zone centre of the primitive cell are calculated in the ground state's own method and magnetic order, for a metal or an insulator. They leave out the longitudinal shift, anharmonicity and the rest of the zone, so they can't show that a crystal is stable. Against 15 or more crystals' measurements, r²SCAN's and HSE06's highest frequency was typically 2 or 3% off, more if soft. Our DFT code gives the force constants, or VASP the forces on displaced atoms, from which our own scripts take them. The scripts impose the crystal's symmetry and the acoustic sum rule, and find the modes."}, "notes": ["VASP calculated the vibrations at Γ from displacements in MS2, for the relaxed crystal."], "values": {"lowest_optical_vibration_at_Γ_in_cm⁻¹": 165, "highest_vibration_at_Γ_without_the_longitudinal_shift_in_cm⁻¹": 165}, "structure": {"cell": {"a": 5.587}, "sites": [["Na", "4a", 0, 0, 0], ["Cl", "4b", 0.5, 0.5, 0.5]], "relaxed_in": "MS2", "starting_structure": "a measured one from the Crystallography Open Database"}, "notes_on_the_results": {"notes": ["Optical vibrations at Γ in cm⁻¹: 165 (×3). Its kinetic energy is 61% Na and 39% Cl. In a polar crystal these are the transverse frequencies.", "Each element's frequency in cm⁻¹, if one of its atoms moved in every primitive cell, all in step, with the other atoms held, as a root mean square over sites and directions: Na 128 and Cl 103. That leaves out the forces between an atom and its own copies, the nearest 4.0 Å away, so an atom that moved alone could be far faster. The root mean square of all the frequencies at Γ, with the three acoustic ones as zero, is 116 cm⁻¹."]}, "run_times": {"this_calculation": ["VASP, MS2 forces in one displaced cell for Γ phonons, 4 runs (2 atoms, 6×6×6 k-mesh): 7 to 21 s each on 16 vCPUs (AMD EPYC), summing to 52 s."]}}